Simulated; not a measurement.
{"formula": "Y2AlSn", "space_group": "P2_1/m", "property": "orbital make-up of the electronic states", "method": {"name": "r²SCAN, with Löwdin's projections of the states", "program": "our DFT code", "known_error": "In our tests on 61 crystals, our DFT code and VASP agreed within 0.05 eV on a centre and 1 point on a share nine times in ten, but another choice of orbitals often changes a share by 10 to 60% of itself, and typically moves a centre by 0.1 eV, or by 0.3 for an early metal's d and 0.7 for a metal's p."}, "notes": ["Our DFT code projects the states on free atoms' orbitals, made orthogonal by Löwdin's method, and our own script averages over energy, so counts and shares are approximate.", "A shell's centre is the mean energy of the middle 80% of its filled states, over all its element's atoms, and its marks are the means around their 10% and 90% points. Its count includes its share of the bonds, so a formally empty shell has one too.", "Energies are from the Fermi level, and states are counted down to −17 eV. A shell may have gaps between its marks, so its centre is a mean and needn't be a level. Weight in a distant band can pull a mark far out, and the centre too.", "Densities of states are of both spins, and are converged to about 5%, except beside narrow peaks and in dips. Those at the Fermi level are averaged over about 0.1 eV, so beside a steep edge they take in its tail.", "The rest of the states lies in shells that aren't named, such as most elements' outer s, or in no orbital, as between the atoms. Most metals' empty p shells aren't projected on, so their neighbours' counts and shares take in part of that weight.", "The d shell of Y is wide enough to take in part of the neighbours' states, so its weight in the filled states and at the Fermi level can be too high.", "These states are calculated without spin–orbit coupling, which would split Sn 5p."], "values": {"filled_shells": {"Y 4d": {"electrons_per_atom": 2.0, "centre_eV": -1.57, "lower_mark_eV": -5.3, "upper_mark_eV": -0.2}, "Al 3p": {"electrons_per_atom": 2.4, "centre_eV": -1.95, "lower_mark_eV": -6.0, "upper_mark_eV": -0.6}, "Sn 5s": {"electrons_per_atom": 1.3, "centre_eV": -7.7, "lower_mark_eV": -8.8, "upper_mark_eV": -4.2}, "Sn 5p": {"electrons_per_atom": 3.1, "centre_eV": -2.43, "lower_mark_eV": -5.0, "upper_mark_eV": -1.0}}, "states_at_the_fermi_level_per_eV_per_atom": 0.65, "mean_states_per_eV_per_atom_in_ranges_from_the_fermi_level": {"−1.5 to 0 eV": 0.73, "−0.3 to 0 eV": 0.72, "0 to 0.3 eV": 0.55, "0 to 1.5 eV": 0.51}, "shares_at_the_fermi_level_percent": {"Y 4d": 76, "Al 3p": 11, "Sn 5p": 7, "the rest": 5}, "states_at_the_fermi_level_per_eV_per_atom_of_its_element": {"Y 4d": 0.99, "Al 3p": 0.29, "Sn 5s": 0.008, "Sn 5p": 0.19}}, "structure": {"cell": {"a": 6.037, "b": 4.18, "c": 8.774, "beta": 107.6}, "sites": [["Y", "2e", 0.2008, 0.25, 0.428], ["Y", "2e", 0.7149, 0.25, 0.9333], ["Al", "2e", 0.1286, 0.25, 0.7903], ["Sn", "2e", 0.6275, 0.25, 0.2901]], "relaxed_in": "r²SCAN", "starting_structure": "a calculated one from the Alexandria database"}, "ground_state": {"method": "r²SCAN", "program": "our DFT code", "energy_above_hull_meV_per_atom": 58, "magnetic_order": "none"}, "notes_on_the_results": {"notes": ["Within 1.5 eV of the Fermi level the density of states, per eV and atom and averaged over about 0.1 eV, is highest (1.05) at −0.95 eV. It stays above half of that from −2.53 to −0.73 eV, which reaches beyond those 1.5 eV. Within 1.5 eV of the Fermi level it is lowest (0.40) at +1.45 eV."]}, "run_times": {"this_property": ["Our DFT code, r²SCAN single point with density of states (8 atoms, 270 k-points, 1,536-point k-mesh for the density of states): 15 s on 16 vCPUs (AMD EPYC)."]}}